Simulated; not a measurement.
{"formula": "Ba6Au5As", "space_group": "Immm", "property": "plasma frequency and Fermi velocity", "method": {"name": "r²SCAN", "program": "The DFT code and BoltzTraP2 26.3.1", "known_error": "In our tests on 28 metals, its plasma frequencies missed the measured ones by 13% in the median and were mostly too high, most of all in the magnets Fe and FeSn, at 1.7 and 2.6 times the measured."}, "notes": ["BoltzTraP2 interpolated the bands from 1734 irreducible k-points. The sums over the Fermi surface are at 300 K, without spin–orbit coupling. The plasma frequency is Drude's, unscreened. All electrons are taken to have one mean free path λ, which isn't calculated. Correlations that make electrons heavier are left out."], "structure": {"cell": {"a": 5.624, "b": 7.98, "c": 17.036}, "sites": [["Ba", "4g", 0, 0.258, 0], ["Ba", "8l", 0, 0.2469, 0.3361], ["Au", "2b", 0, 0.5, 0.5], ["Au", "4i", 0, 0, 0.1671], ["Au", "4j", 0.5, 0, 0.3257], ["As", "2c", 0.5, 0.5, 0]], "relaxed_in": "r²SCAN", "starting_structure": "a calculated one from the Alexandria database"}, "values": {"plasma_frequency_eV": 2.68, "rms_fermi_velocity_1e5_m_per_s": 3.6, "resistivity_times_mean_free_path_1e-16_ohm_m2": 27.0, "lowest_plasma_frequency_eV": 2.52, "highest_plasma_frequency_eV": 2.98, "resistivity_times_mean_free_path_along_best_axis_1e-16_ohm_m2": 21.7, "resistivity_times_mean_free_path_along_worst_axis_1e-16_ohm_m2": 31.5}, "ground_state": {"method": "r²SCAN", "program": "dft", "energy_above_hull_meV_per_atom": 43, "magnetic_order": "none"}, "notes_on_the_results": {"notes": ["The plasma frequency is 2.98 eV along b, 2.53 along a and 2.52 along c, with a root mean square of 2.68. On their own k-mesh, these sums have 0.68 states per eV and atom at the Fermi level.", "The resistivity times λ is 21.7 × 10⁻¹⁶ Ω m² along b, 30.2 along a and 31.5 along c, with a harmonic mean of 27.0."]}, "run_times": {"this_property": ["r²SCAN single point with band energies, 10 runs (12 atoms, 135 k-points): from 12 s (bands at 42 k-points) to 54 s (bands at 320 k-points) on 16 vCPUs (AMD EPYC), summing to 6.3 min.", "BoltzTraP2, band interpolation and Boltzmann transport, 5 runs (12 atoms, 5 bands): from 2 s (42 irreducible k-points) to 16 s (1,734 irreducible k-points) on 4 vCPUs (AMD EPYC), summing to 27 s.", "Together these used 1.7 vCPU-hours."]}}